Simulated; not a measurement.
{"formula": "RuPdGa2", "space_group": "P4/mmm", "property": "plasma frequency and Fermi velocity", "method": {"name": "r²SCAN", "program": "The DFT code and BoltzTraP2 26.3.1", "known_error": "In our tests on 28 metals, its plasma frequencies missed the measured ones by 13% in the median and were mostly too high, most of all in the magnets Fe and FeSn, at 1.7 and 2.6 times the measured."}, "notes": ["BoltzTraP2 interpolated the bands from 792 irreducible k-points. The sums over the Fermi surface are at 300 K, without spin–orbit coupling. The plasma frequency is Drude's, unscreened. All electrons are taken to have one mean free path λ, which isn't calculated. Correlations that make electrons heavier are left out."], "caution": "The crystal's structure or ground state is in some doubt; see the notes after the results.", "values": {"plasma_frequency_eV": 5.32, "rms_fermi_velocity_1e5_m_per_s": 6.78, "resistivity_times_mean_free_path_1e-16_ohm_m2": 13.8, "lowest_plasma_frequency_eV": 5.18, "highest_plasma_frequency_eV": 5.39, "resistivity_times_mean_free_path_along_best_axis_1e-16_ohm_m2": 13.7, "resistivity_times_mean_free_path_along_worst_axis_1e-16_ohm_m2": 14.2}, "structure": {"cell": {"a": 4.243, "c": 3.081}, "sites": [["Ru", "1a", 0, 0, 0], ["Pd", "1c", 0.5, 0.5, 0], ["Ga", "2e", 0, 0.5, 0.5]], "relaxed_in": "r²SCAN", "starting_structure": "a calculated one from the Alexandria database"}, "ground_state": {"method": "r²SCAN", "program": "dft", "energy_above_hull_meV_per_atom": 27, "magnetic_order": "none"}, "notes_on_the_results": {"notes": ["The plasma frequency is 5.39 eV in the ab plane and 5.18 along c, with a root mean square of 5.32. On their own k-mesh, these sums have 0.33 states per eV and atom at the Fermi level.", "The resistivity times λ is 13.7 × 10⁻¹⁶ Ω m² in the ab plane and 14.2 along c, with a harmonic mean of 13.8.", "The remaining notes are on the crystal's structure and ground state.", "Another structure of this formula, one from Alexandria in space group P4/mmm too but with its atoms arranged differently, lies 6 meV per atom below the crystal."]}, "run_times": {"this_property": ["r²SCAN single point with band energies, 5 runs (4 atoms, 784 k-points): from 10 s (bands at 135 k-points) to 17 s (bands at 792 k-points) on 4 vCPUs (AMD EPYC), summing to 60 s.", "BoltzTraP2, band interpolation and Boltzmann transport, 3 runs (4 atoms, 4 bands): from 8 s (135 irreducible k-points) to 16 s (792 irreducible k-points) on 4 vCPUs (AMD EPYC), summing to 32 s.", "Together these used 6.1 vCPU-minutes."]}}